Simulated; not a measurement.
{"formula": "UP2S6", "space_group": "P4_2/m", "property": "lattice thermal conductivity", "of": {"temperature_K": 300}, "method": {"name": "the phonons' Boltzmann equation with three-phonon, four-phonon and isotope scattering but none by spins, and wave-like tunnelling between branches, on forces from r²SCAN+rVV10", "program": "The DFT code, phono3py 4.13 and FourPhonon 1.3, with our own scripts for the force constants", "known_error": "In our test of r²SCAN near 300 K on 44 crystals that are bonded in three dimensions, it lay typically 13% above single crystals' measured values and 50% above polycrystals', and one in ten was off by a factor of 2. None of those was a metal or a magnet, or held hydrogen."}, "notes": ["The crystal is taken as perfectly ordered, and any mixing of its elements on one kind of site, as in a solid solution, would usually lower the conductivity, and greatly if their masses differ widely.", "The conductivity is a mean over directions, for the perfect lattice as it is at 0 K, whether or not that survives to this temperature.", "The force constants were fitted to the forces in 78 randomly displaced supercells, with Born charges found by perturbation theory with PBEsol+U, on the crystal as relaxed in that, with a U of 4 eV on uranium.", "The forces are those of the ferromagnetic state that was calculated, at 0 K. Heat that the spins carry is left out, and so is their scattering of phonons. That scattering would lower the lattice's part, above all where the spins are disordered. In our test at 300 K, MnF₂, MnO and MnTe, and NiO and Fe₂O₃ with a U, came out at 0.7 to 1.4 times their measured conductivities, but Cr₂O₃ at 3.4 times.", "The strongest bonds set the cubic forces' share, which says little of a loosely held atom.", "The carriers' medians are weighted by the heat that each mode carries, and that of the free path needn't be the product of the other two. These medians follow whichever modes still carry the heat, so more scattering can raise them.", "Branches are counted from the lowest at each wavevector.", "The phonons' mesh has 405 wavevectors, and a listed mode's share of the heat is that of all its equivalent wavevectors together. The modes nearest Γ also stand for the longer waves that the mesh misses, so their shares, and those of the lowest frequencies, depend on the mesh.", "Tunnelling between branches is in the conductivity, and is left out of the shares of the heat and of the medians.", "An element's sites are numbered in the order in which the structure lists them.", "The heat capacity and the diffusivity too are the vibrations' alone.", "Wavevectors q are in the reciprocal axes of the conventional cell.", "The vibrations are calculated without spin–orbit coupling, which can shift them with such heavy atoms.", "The remaining notes are on the crystal's structure and ground state.", "A partly filled 5f shell has several states in r²SCAN, and a calculation can end in one that is up to 0.1 eV per atom above the lowest, with another gap and another ranking of the magnetic orders.", "The ground state's moments on uranium are the spins alone, without the orbital moments that spin–orbit coupling brings. The real moments on uranium, and their order, may be quite different, or they may vanish.", "r²SCAN puts the filled 5f levels of uranium too high and the empty ones too low, so the real gap may be much wider than r²SCAN's.", "The ground state's two gaps alone don't show whether spin–orbit coupling has inverted the bands.", "With spin–orbit coupling a gap in r²SCAN+rVV10 is usually too narrow, unless the bands are inverted, so it needn't be nearer the real one than the gap without.", "r²SCAN+rVV10 can choose the wrong magnetic order, or give one to a crystal that really has none."], "caution": "Some of these results are doubtful; see the notes after them.", "values": {"conductivity_W_per_m_K": 2.2, "conductivity_by_axis_W_per_m_K": {"a": 1.9, "b": 1.9, "c": 2.8}, "isotopically_pure_conductivity_W_per_m_K": 2.2, "conductivity_in_100_nm_grains_W_per_m_K": 1.3, "conductivity_by_axis_within_one_100_nm_grain_W_per_m_K": {"a": 1.1, "b": 1.1, "c": 1.7}, "frequency_below_which_heat_is_carried_in_100_nm_grains_cm-1": {"50%": 35, "90%": 131}, "percent_of_heat_by_the_lowest_three_branches_in_100_nm_grains": 75, "lattice_thermal_diffusivity_mm2_per_s": 1.6, "isochoric_heat_capacity_MJ_per_m3_K": 1.39, "heat_carriers": {"median_free_path_nm": 71, "median_speed_km_per_s": 2.0, "median_lifetime_ps": 28, "percent_of_heat_capacity_that_carries_half_the_heat": 0.55}, "frequency_below_which_heat_is_carried_cm-1": {"50%": 30, "90%": 61}, "percent_of_heat_by_frequency_cm-1": {"0 to 20": 29, "20 to 40": 45, "40 to 60": 14, "60 to 80": 5, "80 to 100": 1, "100 to 120": 0, "120 to 140": 1, "140 to 160": 1, "over 160": 5}, "percent_of_heat_by_branch": {"1": 26, "2": 23, "3": 35, "4": 2, "5": 4, "6": 1, "7 to 54": 9}, "modes_that_carry_the_most_heat": [{"branch": 3, "at": "q = (1/9, 0, 0)", "equivalent_wavevectors": 4, "frequency_cm-1": 17, "speed_km_per_s": 3.1, "lifetime_ps": 100, "percent_of_heat": 6.8}, {"branch": 3, "at": "q = (1/9, 0, 1/5)", "equivalent_wavevectors": 8, "frequency_cm-1": 36, "speed_km_per_s": 4.0, "lifetime_ps": 28, "percent_of_heat": 6.5}, {"branch": 3, "at": "q = (1/9, 1/9, 1/5)", "equivalent_wavevectors": 8, "frequency_cm-1": 38, "speed_km_per_s": 3.6, "lifetime_ps": 22, "percent_of_heat": 3.7}, {"branch": 3, "at": "q = (0, 0, 1/5)", "equivalent_wavevectors": 2, "frequency_cm-1": 33, "speed_km_per_s": 4.6, "lifetime_ps": 35, "percent_of_heat": 3.5}, {"branch": 2, "at": "q = (1/9, 0, 1/5)", "equivalent_wavevectors": 8, "frequency_cm-1": 18, "speed_km_per_s": 2.0, "lifetime_ps": 54, "percent_of_heat": 3.2}, {"branch": 2, "at": "q = (1/9, 0, 0)", "equivalent_wavevectors": 4, "frequency_cm-1": 11, "speed_km_per_s": 2.0, "lifetime_ps": 120, "percent_of_heat": 3.2}, {"branch": 3, "at": "q = (1/9, 1/9, 0)", "equivalent_wavevectors": 4, "frequency_cm-1": 20, "speed_km_per_s": 2.5, "lifetime_ps": 71, "percent_of_heat": 2.9}, {"branch": 1, "at": "q = (1/9, 0, 0)", "equivalent_wavevectors": 4, "frequency_cm-1": 6, "speed_km_per_s": 1.1, "lifetime_ps": 280, "percent_of_heat": 2.5}], "heat_capacity_weighted_anharmonic_linewidth_percent_of_frequency": 2.0, "cubic_forces_at_classical_thermal_displacements_percent_of_harmonic": 16, "four_phonon_percent_of_heat_carrying_phonons_scattering": 11, "tunnelling_percent_of_conductivity": 4}, "structure": {"cell": {"a": 6.825, "c": 9.769}, "sites": [["U", "2e", 0, 0, 0.25], ["P", "4j", 0.0597, 0.3467, 0], ["S", "4j", 0.1831, 0.8271, 0], ["S", "8k", 0.218, 0.3203, 0.1731]], "relaxed_in": "r²SCAN+rVV10", "starting_structure": "a calculated one from the Materials Project"}, "ground_state": {"method": "r²SCAN+rVV10", "program": "dft", "energy_above_hull_meV_per_atom": 0, "magnetic_order": "ferromagnetic"}, "notes_on_the_results": {"notes": ["The conductivity would be 14% higher without four-phonon scattering, and unchanged in the relaxation-time approximation.", "Our own correction for the longest sound waves, which phono3py's mesh samples poorly, gives 16% of the conductivity.", "The grains' walls are taken to scatter every phonon. The conductivity in grains includes 0.10 W/(m K) of tunnelling, which was calculated again with the walls' scattering added to the modes' widths. The values by axis within one grain include tunnelling.", "Tunnelling isn't calculated again for the mean values without four-phonon scattering and with one isotope of each element, but is held at 0.10 W/(m K).", "By the fitted force constants, the lowest optical mode at Γ is 52 cm⁻¹, with 58% of its kinetic energy on S (55% on S2) and 41% on U; and the lowest mode of the waves that double the cell, at X, is 23 cm⁻¹, moving the atoms mostly perpendicular to c, with 59% of its kinetic energy on U and 33% on S (18% on S2 and 14% on S1). Under 40 cm⁻¹ the fit can be off by tens of cm⁻¹, and can hide a weak instability. A mode can be low because its atoms are heavy, so these shares needn't show which atom is held most loosely.", "The fitted force constants give no imaginary phonon.", "Its stability wasn't tested further by a spectrum from frozen waves."]}, "run_times": {"this_property": ["Drawing of randomly displaced supercells: 2 s on 4 vCPUs (AMD EPYC).", "r²SCAN+rVV10 single point, 82 runs (spin-polarised): from 39 s (54 atoms, 2×2×2 k-mesh) to 5.3 min (90 atoms, 12 k-points) on 16 vCPUs, summing to 2.4 h.", "PBEsol+U single point, 6 runs (18 atoms, spin-polarised): from 11 s (12 k-points, light settings) to 99 s (24 k-points) on 4 vCPUs (AMD EPYC), summing to 4.2 min.", "PBEsol+U single point (18 atoms, 24 k-points, spin-polarised): 86 s on 16 vCPUs (AMD EPYC).", "PBEsol+U search for the lowest filling of the orbitals, 3 runs (18 atoms, 8 k-points, spin-polarised, light settings): 25 s to 3.8 min each on 4 vCPUs (AMD EPYC), summing to 7.5 min.", "PBEsol+U relaxation, 4 runs (18 atoms, spin-polarised): from 2.5 min (36 k-points, 7 steps) to 3.4 min (24 k-points, 10 steps) on 16 vCPUs (AMD EPYC), summing to 12 min.", "PBEsol+U single point with band energies, 2 runs (18 atoms, 96 k-points, spin-polarised): 64 s (bands at 65 k-points) and 69 s (bands at 41 k-points) on 16 vCPUs (AMD EPYC).", "PBEsol+U DFPT permittivity and Born charges with their ground state (18 atoms, 36 k-points, 144-point k-mesh for the field's response in a reduced basis, spin-polarised): 5.0 min on 16 vCPUs (AMD EPYC).", "phono3py and FourPhonon, phonon Boltzmann transport with three-phonon scattering and randomly sampled four-phonon processes, after a fit of force constants to given forces (18 atoms, 405 three-phonon q-points): 4.1 min on 16 vCPUs (AMD EPYC).", "Together these used 46 vCPU-hours."]}}